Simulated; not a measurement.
{"formula": "Na4Li5(BO3)3", "space_group": "C2/c", "property": "elastic stiffness", "method": {"name": "r²SCAN, from the stresses under strains of about 1% with the atoms relaxed, at 0 K", "program": "dft", "known_error": "In our tests of r²SCAN on semiconductors and insulators without moments, the bulk modulus was typically 6% from the measured one (167 crystals), and the shear modulus 4%, mostly too high (57)."}, "notes": ["The constants are the independent ones, in Voigt's notation, with x along a and y in the plane of a and b.", "The first three moduli are a polycrystal's, as Hill's means of Reuss's and Voigt's bounds, and they give the sound speeds and the Debye temperature. The hydrostatic bulk modulus is a single crystal's, in the limit of zero pressure. The minimum conductivity is Cahill's estimate of what vibrations alone would carry in the same solid fully disordered, at high temperature, and isn't the crystal's.", "An elastically stable crystal can still have unstable vibrations.", "The remaining notes are on the crystal's structure and ground state.", "The gap in r²SCAN is typically 20 to 30% too narrow, by our tests."], "values": {"bulk_modulus_GPa": 69.6, "shear_modulus_GPa": 29.7, "young_modulus_GPa": 78.0, "poisson_ratio": 0.31, "elastically_stable": true, "elastic_constants_GPa": {"C11": 109, "C12": 47.1, "C13": 46.5, "C22": 134, "C23": 39.1, "C33": 129, "C44": 13.4, "C55": 43.7, "C66": 28.0, "C15": -6.9, "C25": 1.7, "C35": -22.9, "C46": -0.1}, "density_g_per_cm3": 2.41, "hydrostatic_bulk_modulus_GPa": 68.3, "bulk_modulus_bounds_GPa": [68.3, 70.8], "shear_modulus_bounds_GPa": [26.4, 33.0], "universal_anisotropy_index": 1.3, "bulk_over_shear_modulus": 2.34, "young_moduli_along_x_y_z_GPa": [83.3, 109, 95.8], "linear_compressibilities_along_x_y_z_per_TPa": [5.46, 3.98, 5.2], "longitudinal_sound_speed_km_per_s": 6.74, "transverse_sound_speed_km_per_s": 3.51, "mean_sound_speed_km_per_s": 3.93, "debye_temperature_K": 544, "minimum_lattice_thermal_conductivity_W_per_m_K": 1.7}, "measured": ["Measured: density 2.397 g/cm³ (single crystal, X-ray density, X-ray diffraction).", "Measured: density 2.37 g/cm³ (single crystal, directly measured density)."], "structure": {"cell": {"a": 12.366, "b": 7.299, "c": 9.73, "beta": 107.64}, "sites": [["Na", "8f", 0.1213, 0.2423, 0.0154], ["Na", "8f", 0.2217, 0.4448, 0.285], ["Li", "4e", 0, 0.2783, 0.25], ["Li", "8f", 0.0455, 0.0312, 0.6397], ["Li", "8f", 0.0929, 0.3899, 0.5116], ["B", "4e", 0, 0.6049, 0.25], ["B", "8f", 0.1676, 0.0844, 0.404], ["O", "4e", 0, 0.7929, 0.25], ["O", "8f", 0.0275, 0.4943, 0.6448], ["O", "8f", 0.088, 0.1205, 0.4765], ["O", "8f", 0.1455, 0.1463, 0.2632], ["O", "8f", 0.2365, 0.4853, 0.0291]], "relaxed_in": "r²SCAN", "starting_structure": "a measured one from the Crystallography Open Database"}, "ground_state": {"method": "r²SCAN", "program": "dft", "energy_above_hull_meV_per_atom": 0, "magnetic_order": "none"}, "run_times": {"this_property": ["r²SCAN relaxation in a fixed cell for the elastic constants, 9 runs (42 atoms, 48 k-points): from 18 s (3 steps) to 35 s (6 steps) on 16 vCPUs (AMD EPYC), summing to 3.9 min."]}}